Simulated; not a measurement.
{"formula": "Li5AlO4", "space_group": "Pbca", "property": "point defect", "of": {"defect": "Si on Al's site"}, "method": {"name": "r²SCAN supercell at one k-point, searched from several starting structures in PBEsol, relaxed in VASP, given its energies by single points in our DFT code, corrected for its size, and set against HSE06's band edges", "program": "VASP 6.6.1 for the supercells' structures, with our DFT code for their energies, our DFT code for the band edges and the permittivity, and pydefect 0.10.1 for the correction", "known_error": "Twenty donors' levels were 0.15 eV from measured ones on average, but the seven deeper than 0.1 eV were 0.4 off and the worst 1.4; formation energies were 0.5 eV off for Schottky and Frenkel pairs, nearly all in halides, and a like calculation of neutral oxygen vacancies was 0.8 eV off. All those tests but the oxygen vacancies' had VASP's energies for the supercells, and not our DFT code's. The cells weren't relaxed again in our DFT code, which would usually change the energies only slightly."}, "notes": ["Charges from +1 to −1 were calculated, in a supercell of 80 atoms whose images lie 8.9 Å apart. There, at one mean-value k-point, away from Γ, VASP relaxed eleven defect structures with PBEsol, and then, with r²SCAN, the best at each charge that the defect held. A relaxation stops, often at its first step in the second functional, once it is predicted to gain under 4 meV more in the first or 8 meV in the second, and that gain is counted. One that runs out of steps may have up to 50 meV left. The size correction (after Kumagai and Oba) uses a static permittivity of 6.5 to 7.0 by axis.", "The remaining notes are on the crystal's structure and ground state.", "The gap in r²SCAN is typically 20 to 30% too narrow, by our tests."], "caution": "Some of these results are doubtful; see the notes after them.", "values": {"host_band_gap_eV": 6.63, "stable_charges": null, "transition_levels": [{"charges": "+1/0", "above_valence_band_eV": null, "below_conduction_band_eV": null}], "formation_energy_with_fermi_level_at_valence_band_top_eV": {"+1": -4.11, "0": null}, "formation_energy_with_fermi_level_in_mid_gap_eV": -0.79, "growth_for_these_energies": {"favours_the_defect": "most", "chemical_potentials_from_elements_at_0_K_eV": {"Si": -0.24, "Al": -0.94}, "in_equilibrium_with": ["solid Li₅Si₂ (structure by analogy)", "solid Li₄SiO₄ from the Materials Project", "solid Li₈SiO₆ from the Materials Project"]}}, "structure": {"cell": {"a": 8.909, "b": 9.066, "c": 9.032}, "sites": [["Li", "8c", 0.0992, 0.1445, 0.1269], ["Li", "8c", 0.1026, 0.6589, 0.8816], ["Li", "8c", 0.1315, 0.621, 0.1466], ["Li", "8c", 0.1384, 0.1018, 0.3856], ["Li", "8c", 0.1669, 0.6196, 0.6058], ["Al", "8c", 0.1162, 0.123, 0.8559], ["O", "8c", 0.0005, 0.2425, 0.9632], ["O", "8c", 0.0061, 0.5104, 0.7474], ["O", "8c", 0.2321, 0.243, 0.7519], ["O", "8c", 0.2387, 0.038, 0.9855]], "relaxed_in": "r²SCAN", "starting_structure": "a calculated one from the Materials Project"}, "ground_state": {"method": "r²SCAN", "program": "our DFT code", "energy_above_hull_meV_per_atom": 0, "magnetic_order": "none"}, "notes_on_the_results": {"notes": ["Aligned by the mean electrostatic potential, HSE06's valence-band top lies 0.83 eV below r²SCAN's, and its conduction-band bottom 0.18 eV above r²SCAN's, whose gap is 5.62 eV with the supercell's settings. Unless it is said below, a deep level stays put while those edges move, so its depth changes by that edge's shift.", "The formation energies and levels are from single points in our DFT code with r²SCAN, at the same k-point, on the structures that VASP relaxed: the perfect cell's and the defect's at charges of +1, 0 and −1. The elements' energies are our DFT code's too, as the chemical potentials are. The structures, the spins, the orbitals that decide which states count and the trapped electron's binding are VASP's. So are r²SCAN's own gap and band edges above.", "The level (+1/0) isn't settled: at a charge of 0, the search for a trapped electron found only one that has at most a quarter of its orbital on any one atom, and whose depth this method can't give. Such a carrier can still be a small polaron that one atom shares with its neighbours. By r²SCAN or r²SCAN+rVV10, with the self-interaction taken out, most that we examined had over two thirds of their orbital on seven atoms. Whatever that state's energy, the charges +1 and −1 cross 6.33 eV above the valence-band top and 0.30 eV below the conduction-band bottom, so the donor level is at least that deep.", "At a charge of +1, it has 4 O at 1.65 Å, where Al had 4 O at 1.77 Å. At a charge of −1, it has 4 O at 1.84 to 1.88 Å, where Al had 4 O at 1.77 Å, and lies 0.4 Å off the site.", "These further numbers aren't settled. A state at a charge of 0 isn't counted, since a carrier might trap itself more deeply. If it is counted, then by r²SCAN's own states, at +1, 0 and −1, (+1/0) lies 0.40 eV below the conduction-band bottom, and (0/−1) lies 0.20 eV below the conduction-band bottom. At a charge of 0 the search for a trapped electron found one that is bound by 1.30 eV, but only 23% of it lies on its leading atom. The distortion that traps the electron costs 2.45 eV, so that its light would peak at 2.88 eV.", "Whether a charge more negative than 0 is stable isn't known, since that turns on an energy that this method can't give.", "These numbers aren't settled, and are only for information. The charges that came out stable are +1 and −1. With the Fermi level at the valence-band top, the formation energy came out at 2.34 eV or less at a charge of 0 and 8.55 eV at −1. A bound isn't a run's energy, but that of the next charge with a weakly bound carrier added. Counted from the valence-band top, the runs put the level (+1/−1) at 6.33 eV.", "O₂ is taken as no richer than at 1000 K and 1 bar, and all else is at 0 K. With the Fermi level less than 4.11 eV above the valence-band top its energy is below zero, so it would form until it had pushed the Fermi level back.", "Only the nearest neighbours are listed, so longer bonds may be left out. HSE06 often makes so wide a gap too narrow, by a few tenths of an eV or, in the widest, by over 2 eV, so levels may lie further from one edge or both than is given, and one just inside the true gap may be missed. The edges' error also passes into the formation energies of charged states, and of those with a shallow or localised carrier."]}, "run_times": {"this_property": ["Our DFT code, r²SCAN single point (80 atoms, 3×3×3 k-mesh): 9 s on 16 vCPUs (AMD EPYC).", "Our DFT code, HSE06 single point (80 atoms, 8 k-points): 1.8 min on 32 vCPUs (AMD EPYC).", "Our DFT code, r²SCAN single point with band energies (80 atoms, 36 k-points, bands at 4 k-points): 13 s on 16 vCPUs (AMD EPYC).", "Our DFT code, r²SCAN DFPT Γ-point phonons, permittivity and Born charges with their ground state (80 atoms, 3×3×3 k-mesh, further k-points of its own for the field's response): 3.8 min on 16 vCPUs (AMD EPYC).", "pydefect, finite-size charge corrections, 15 runs: 2 to 4 s each on 4 vCPUs (Intel Xeon), summing to 36 s.", "Our DFT code, r²SCAN single point, 4 runs (80 atoms, 1 k-point): from 9 s to 20 s (charged cell) on 4 vCPUs (Intel Xeon), summing to 64 s.", "Its runs, timed or not, include those on the perfect crystal, and any on an element, but not those behind its hull of competing phases."]}}